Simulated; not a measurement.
{"formula": "Ba2PdHfO6", "space_group": "Fm-3m", "property": "dielectric response", "method": {"name": "r²SCAN perturbation theory, at 0 K", "program": "dft"}, "notes": ["The indices and the reflectance, at normal incidence, hold well below the gap and above the vibrations, and the polarisability is by Clausius and Mossotti's relation.", "Tensors have x along a and y in the plane of a and b, and a Born tensor is that of the atom at its site's listed position, with a row for each direction of the field.", "The listed frequencies are harmonic, at Γ and transverse, with each degenerate set given once. Stability away from Γ wasn't calculated.", "The values leave out spin–orbit coupling.", "The remaining notes are on the crystal's structure and ground state.", "In our tests on compounds of Rh, Ir, Pd, Pt or Au with oxygen or a halogen, the gap in r²SCAN was typically 30 to 50% narrower than HSE06's, which may itself be too wide."], "caution": "Some of these results are doubtful; see the notes after them.", "values": {"static_permittivity": 23.2, "electronic_permittivity": 6.43, "ionic_permittivity": 16.7, "refractive_index": 2.53, "principal_refractive_indices": [2.535, 2.535, 2.535], "birefringence": 0.0, "reflectance_below_the_gap": 0.189, "electronic_polarisability_Å3_per_formula_unit": 20.9, "static_permittivity_tensor": [[23.2, 0, 0], [0, 23.2, 0], [0, 0, 23.2]], "electronic_permittivity_tensor": [[6.43, 0, 0], [0, 6.43, 0], [0, 0, 6.43]], "born_charges_e": [{"site": "Ba", "mean": 2.76}, {"site": "Pd", "mean": 3.83}, {"site": "Hf", "mean": 7.51}, {"site": "O", "mean": -2.81, "tensor": [[-5.17, 0, 0], [0, -1.63, 0], [0, 0, -1.63]]}], "infrared_active_frequencies_cm-1": [133, 211, 344, 523], "permittivity_that_each_adds": [2.52, 8.74, 1.8, 3.67], "other_optical_frequencies_cm-1": [123, 132, 285, 351, 642, 756], "highest_polar_longitudinal_frequency_cm-1": 693}, "structure": {"cell": {"a": 8.168}, "sites": [["Ba", "8c", 0.25, 0.25, 0.25], ["Pd", "4a", 0, 0, 0], ["Hf", "4b", 0.5, 0.5, 0.5], ["O", "24e", 0.2469, 0, 0]], "relaxed_in": "r²SCAN", "starting_structure": "a calculated one from the Alexandria database"}, "ground_state": {"method": "r²SCAN", "program": "dft", "energy_above_hull_meV_per_atom": 25, "magnetic_order": "none"}, "notes_on_the_results": {"notes": ["The k-mesh may be coarse for the vibrations. It wasn't refined further, since a small error in their forces would change the static permittivity by under 4%.", "Of the 16.7 that the ions add to the mean permittivity, 8.74 comes from the vibration at 211 cm⁻¹ (kinetic energy 50% Hf, 28% O and 22% Pd), 3.67 from that at 523 cm⁻¹ (92% O) and 2.52 from that at 133 cm⁻¹ (58% Ba, 22% Hf and 12% Pd). The polar vibrations' mean frequency, weighted by what each adds and taken over inverse squares, is 214 cm⁻¹.", "The lowest optical vibration's kinetic energy is 100% Ba, and the highest one's 100% O.", "The structure's symmetry forbids piezoelectricity."], "on_the_method": {"known_error": "In our tests against measurements, in r²SCAN, electronic permittivities over 5, in transition metals' compounds, were typically 16% too high (12 crystals), and static ones from 20 to 40 were 16% off (20, mostly measured at room temperature)."}}, "run_times": {"this_property": ["r²SCAN DFPT Γ-point phonons, permittivity and Born charges with their ground state (10 atoms, 5×5×5 k-mesh, 7×7×7 k-mesh for the density and further k-points of its own for the field's response): 55 s on 16 vCPUs (Intel Xeon)."]}}